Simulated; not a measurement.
{"formula": "CaIrO3", "space_group": "Cmcm", "property": "the elastic constants, and the bulk, shear and Young's moduli", "method": {"name": "small strains, starting from the crystal as relaxed in r²SCAN+rVV10", "program": "our DFT code", "run_in": "r²SCAN+rVV10", "as_run": ["Our DFT code strained the relaxed crystal, in r²SCAN+rVV10."], "in_general": "The cell is strained slightly along each independent direction, its atoms are relaxed, and the elastic constants are read from the stresses, in the ground state's own method and magnetic order. The moduli are Hill's means for a dense polycrystal at 0 K. They say how a perfect crystal gives at first, and nothing of when it yields or breaks. Our DFT code, VASP or ABINIT gives the forces and stresses, and our own scripts fit the constants to them. Outside our DFT code they also relax the atoms, and they correct VASP's stress for its cutoff.", "caveats": ["The ground state's runs didn't search the filling of the open d or f shell, so a state of lower energy, perhaps with a gap, may have been missed."]}, "notes": ["Our DFT code strained the relaxed crystal, in r²SCAN+rVV10."], "values": {"bulk_modulus_in_GPa": 186, "shear_modulus_in_GPa": 85, "Young's_modulus_in_GPa": 221}, "structure": {"cell": {"a": 3.163, "b": 9.725, "c": 7.27}, "sites": [["Ca", "4c", 0, 0.2479, 0.25], ["Ir", "4a", 0, 0, 0], ["O", "4c", 0, 0.9215, 0.25], ["O", "8f", 0, 0.3739, 0.5508]], "relaxed_in": "r²SCAN+rVV10", "starting_structure": "a measured one from the Crystallography Open Database"}, "notes_on_the_results": {"notes": ["Elastic constants in GPa (atoms relaxed under strains of about 2%, x along a and y in the plane of a and b): C₁₁ = 425, C₁₂ = 107, C₁₃ = 82.8, C₂₂ = 243, C₂₃ = 140, C₃₃ = 372, C₄₄ = 71.7, C₅₅ = 57.2, C₆₆ = 85.1.", "A polycrystal, by Hill's mean: bulk modulus 186 GPa, shear modulus 84.7 GPa, Young's modulus 221 GPa, Poisson's ratio 0.30."]}, "run_times": {"this_calculation": ["Our DFT code, r²SCAN+rVV10 relaxation in a fixed cell for the elastic constants, 7 runs (20 atoms, 1,296 k-points, spin-polarised): from 4.4 min (3 steps) to 16 min (6 steps) on 16 vCPUs (AMD EPYC), summing to 56 min."]}}